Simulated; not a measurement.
{"formula": "CsZn2HP2O8", "space_group": "Cmce", "property": "band gap", "method": {"name": "HSE06, without phonons or spin–orbit coupling, but for the values that name the coupling", "program": "dft"}, "values": {"band_gap_eV": 6.03, "gap_type": "direct", "valence_top_at": "Γ", "conduction_bottom_at": "Γ", "least_direct_gap_eV": 6.03, "band_gap_with_spin_orbit_eV": 6.03}, "structure": {"cell": {"a": 6.572, "b": 15.94, "c": 7.806}, "sites": [["Cs", "4a", 0, 0, 0], ["Zn", "8e", 0.25, 0.2325, 0.25], ["H", "4b", 0.5, 0, 0], ["P", "8f", 0, 0.1426, 0.5416], ["O", "8f", 0, 0.0522, 0.611], ["O", "8f", 0, 0.203, 0.7016], ["O", "16g", 0.1946, 0.1585, 0.4397]], "relaxed_in": "r²SCAN", "starting_structure": "a calculated one from the Materials Project"}, "ground_state": {"method": "r²SCAN", "program": "dft", "energy_above_hull_meV_per_atom": 0, "band_gap_eV": 4.71, "magnetic_order": "none"}, "notes_on_the_results": {"notes": ["Spin–orbit coupling doesn't change the gap in r²SCAN on this structure, and so is taken not to change HSE06's."], "on_the_method": {"known_error": "In our tests on 19 crystals other than halides to which it gave over 6 eV, HSE06 missed the measured gap, mostly an edge of absorption, by 0.65 eV on average, and was usually too narrow."}}, "run_times": {"this_property": ["HSE06 single point with band energies (28 atoms, 3×3×3 k-mesh, bands at 6 k-points): 44 s on 16 vCPUs (AMD EPYC).", "r²SCAN+SOC single point with band energies (28 atoms, 24 k-points, with a search for the band edges over many further k-points): 33 s on 16 vCPUs (AMD EPYC).", "Together these used 21 vCPU-minutes.", "Of these, the runs added for a study of the band edges with spin–orbit coupling (methods run: r²SCAN+SOC) used 8.8 vCPU-minutes.", "A calculation may also rest on runs that weren't added for it."]}}